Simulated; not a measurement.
{"material": "amorphous Ta₀.₈Dy₀.₂O₂.₃ on 4H-SiC", "family": "amorphous insulators on GaN and silicon carbide", "design": {"channel": "4H-SiC", "host": "Ta", "guest": "Dy", "share": 0.2, "nitrogen": 0}, "what": "one cell of amorphous Ta₀.₈Dy₀.₂O₂.₃", "formula": "Dy6Ta24O69", "method": "Quenched from the melt with the learned potential PET-MAD, which also gave the vibrations, and relaxed with its cell in r²SCAN (our DFT code). The gap with vibrations is from one snapshot, so its difference from the gap at rest is noisy. A gap is at Γ. It passes over one filled level for every 20 anions, and up to as many empty ones that are spread over fewer than ten atoms. The optical permittivity is from r²SCAN in VASP.", "check_against_measurements": {"summary": "Barriers for holes were compared with 18 photoemission values from three groups, mostly of simple oxides on GaN. A change of insulator within one group's values was 0.63 eV off, against 1.03 eV for predicting no change, but among the metal oxides alone it was hardly better than predicting no change. Barriers for electrons failed the same check (1.6 eV off, no better than no change), and oxynitrides, the interface's own dipole and the other properties are unchecked.", "properties": {"barrier for holes": {"bar": "missed, with an error in a change of 0.63 eV, where 0.5 was allowed and predicting no change gives 1.03", "least_change_taken_as_resolved": "0.65 eV"}}, "failed": {"barrier for electrons": "an error in a change of 1.63 eV, against a bar of 0.50 and 1.60 for predicting no change"}}, "known_limit": "Against 12 measured cases on GaN and SiC, ten of this method's conduction edges were within about 0.8 eV, as often high as low. MgO's was about 3 eV too low, and that of an oxide of Al and Ti 1.5 eV too high. So a change in the barrier for electrons between insulators was no better than predicting none. Where our DFT code holds a lanthanide's 4f shell in the core, it uses pslibrary's PAW files with an added f projector. That projector was set by agreement with VASP, so a repeat in VASP isn't wholly independent.", "caveats": ["The learned potential treated Dy as Y. DFT has Dy with its 4f shell in the core, so the edges leave out any 4f levels.", "By our own rule, a cell is partly crystallised if its cations' strongest Bragg peak is over half a perfect crystal's. Glassy ones have 0.15 to 0.4 of it, and some lie between.", "The hybrid's gaps of these glasses can miss those of real films by about 2 eV either way. Silica's is 9.9 eV against a measured 8.9 (Afanas'ev and Stesmans, 2000), and MgO's barriers on GaN are 2.3 eV for holes and 0.1 for electrons, against a measured 1.2 and 2.8 (Supardan and colleagues, 2019)."], "quench_ps": 14.1, "partly_crystallised": false, "density_g_cm3": 7.435, "optical_permittivity_zz": 4.032, "gap_ev": {"r2scan": 3.926, "hse06": 5.0, "dielectric_dependent_pbe0": 5.75, "dielectric_dependent_pbe0_with_vibrations": 5.62}, "cations": {"Dy": {"anions_around": 6.333, "median_bond_angstrom": 2.315}, "Ta": {"anions_around": 5.5, "median_bond_angstrom": 1.954}}, "largest_force_left_ev_angstrom": 0.033, "structure_from_learned_potential": {"lattice_angstrom": [[11.317, 0.0, 0.0], [0.0, 11.317, 0.0], [0.0, 0.0, 11.317]], "sites_fractional": [["O", 0.142, 0.496, 0.1852], ["Ta", 0.4992, 0.1882, 0.8331], ["Ta", 0.1341, 0.5136, 0.8381], ["O", 0.4892, 0.5377, 0.5295], ["O", 0.6604, 0.4751, 0.7269], ["O", 0.1917, 0.2439, 0.0585], ["O", 0.041, 0.8473, 0.6317], ["Dy", 0.6159, 0.1199, 0.1256], ["O", 0.6583, 0.9028, 0.1143], ["O", 0.0283, 0.3034, 0.2436], ["Ta", 0.2902, 0.0429, 0.6315], ["O", 0.3198, 0.4324, 0.6083], ["O", 0.8014, 0.3848, 0.3004], ["O", 0.6067, 0.3139, 0.133], ["O", 0.7588, 0.4886, 0.9189], ["Ta", 0.9846, 0.7951, 0.7763], ["O", 0.4496, 0.6397, 0.7431], ["O", 0.3146, 0.7078, 0.5102], ["Ta", 0.7013, 0.8425, 0.5927], ["O", 0.9652, 0.5559, 0.3504], ["O", 0.3512, 0.391, 0.1525], ["Ta", 0.5127, 0.9585, 0.4031], ["O", 0.1141, 0.391, 0.7419], ["O", 0.0038, 0.3274, 0.4586], ["Ta", 0.0755, 0.9936, 0.2539], ["O", 0.9798, 0.6303, 0.8154], ["O", 0.6138, 0.0446, 0.5267], ["O", 0.0187, 0.1705, 0.8958], ["Ta", 0.8857, 0.24, 0.3201], ["O", 0.4626, 0.5514, 0.0488], ["Ta", 0.8132, 0.8368, 0.128], ["O", 0.7746, 0.1908, 0.4368], ["O", 0.2302, 0.0057, 0.9632], ["O", 0.0158, 0.4646, 0.956], ["O", 0.1802, 0.6667, 0.0006], ["O", 0.8322, 0.8493, 0.7709], ["O", 0.8259, 0.1699, 0.1735], ["Ta", 0.7426, 0.3392, 0.8127], ["O", 0.9266, 0.0848, 0.6214], ["O", 0.2229, 0.4773, 0.4099], ["O", 0.5763, 0.0654, 0.3004], ["Ta", 0.891, 0.569, 0.9741], ["Dy", 0.5114, 0.7434, 0.1258], ["O", 0.8735, 0.3291, 0.7242], ["O", 0.9235, 0.9149, 0.2121], ["Ta", 0.2919, 0.2215, 0.1909], ["Ta", 0.5238, 0.4424, 0.1734], ["O", 0.3699, 0.9926, 0.4813], ["Ta", 0.2682, 0.5405, 0.0946], ["O", 0.6396, 0.5618, 0.1995], ["O", 0.4301, 0.1266, 0.6942], ["Ta", 0.9928, 0.9763, 0.523], ["O", 0.0797, 0.8554, 0.893], ["O", 0.4413, 0.8547, 0.2869], ["Ta", 0.8001, 0.5545, 0.2865], ["O", 0.9772, 0.0832, 0.3674], ["O", 0.8419, 0.893, 0.5124], ["O", 0.3537, 0.2146, 0.8999], ["O", 0.7057, 0.684, 0.637], ["O", 0.5725, 0.0741, 0.929], ["Ta", 0.9048, 0.1313, 0.0157], ["Ta", 0.3377, 0.6027, 0.6323], ["O", 0.6131, 0.9087, 0.7112], ["Ta", 0.1918, 0.1537, 0.9143], ["O", 0.264, 0.471, 0.9312], ["Dy", 0.6707, 0.8971, 0.8877], ["O", 0.8292, 0.9899, 0.9875], ["Ta", 0.6484, 0.5316, 0.5668], ["Dy", 0.0366, 0.2427, 0.6415], ["O", 0.7878, 0.2386, 0.9429], ["Dy", 0.5597, 0.5638, 0.876], ["Ta", 0.6416, 0.2085, 0.5414], ["Ta", 0.0773, 0.435, 0.3423], ["O", 0.4884, 0.2652, 0.5039], ["O", 0.7871, 0.7249, 0.2405], ["O", 0.2809, 0.9128, 0.7115], ["O", 0.3009, 0.2723, 0.3574], ["Ta", 0.2151, 0.8356, 0.0083], ["O", 0.5991, 0.8237, 0.4629], ["O", 0.3749, 0.8181, 0.0101], ["Ta", 0.377, 0.3861, 0.4534], ["O", 0.1022, 0.8896, 0.3878], ["O", 0.2005, 0.6261, 0.728], ["O", 0.8751, 0.7416, 0.0019], ["O", 0.7319, 0.5898, 0.4317], ["Dy", 0.2701, 0.7825, 0.3426], ["O", 0.8789, 0.5392, 0.1305], ["O", 0.2142, 0.0839, 0.2554], ["O", 0.5618, 0.3381, 0.8752], ["O", 0.4222, 0.1506, 0.1382], ["O", 0.6153, 0.7276, 0.9561], ["O", 0.1417, 0.07, 0.5467], ["O", 0.3308, 0.655, 0.202], ["O", 0.6904, 0.3777, 0.5274], ["O", 0.0331, 0.0766, 0.1073], ["O", 0.1958, 0.1531, 0.7437], ["O", 0.6565, 0.2152, 0.7122], ["O", 0.1697, 0.8613, 0.1658], ["O", 0.4824, 0.4382, 0.3341]]}, "structure_after_r2scan": {"lattice_angstrom": [[11.127, 0.369, 0.063], [0.369, 10.95, 0.169], [0.063, 0.169, 11.787]], "sites_fractional": [["O", 0.1545, 0.466, 0.199], ["Ta", 0.5059, 0.1817, 0.8221], ["Ta", 0.1306, 0.4959, 0.8472], ["O", 0.485, 0.5444, 0.5302], ["O", 0.6565, 0.4856, 0.7231], ["O", 0.1857, 0.2603, 0.0515], ["O", 0.0604, 0.8511, 0.6246], ["Dy", 0.59, 0.1101, 0.1183], ["O", 0.6572, 0.8968, 0.1084], ["O", 0.0143, 0.2999, 0.3142], ["Ta", 0.3003, 0.0321, 0.635], ["O", 0.3156, 0.4342, 0.6001], ["O", 0.7939, 0.3815, 0.2693], ["O", 0.6009, 0.3118, 0.1225], ["O", 0.7519, 0.4845, 0.9123], ["Ta", 0.02, 0.781, 0.7647], ["O", 0.4278, 0.6326, 0.744], ["O", 0.3118, 0.7321, 0.5246], ["Ta", 0.7031, 0.853, 0.5812], ["O", 0.9609, 0.5446, 0.3496], ["O", 0.3643, 0.3895, 0.1527], ["Ta", 0.504, 0.9476, 0.3926], ["O", 0.1436, 0.3427, 0.7924], ["O", 0.0797, 0.3791, 0.5198], ["Ta", 0.08, 0.9974, 0.252], ["O", 0.9787, 0.6183, 0.828], ["O", 0.6315, 0.0332, 0.5264], ["O", 0.0147, 0.1609, 0.914], ["Ta", 0.8679, 0.2191, 0.2855], ["O", 0.462, 0.5521, 0.0483], ["Ta", 0.823, 0.8416, 0.1218], ["O", 0.7562, 0.194, 0.4051], ["O", 0.2127, 0.0172, 0.9835], ["O", 0.0175, 0.4504, 0.9637], ["O", 0.1482, 0.6783, 0.0524], ["O", 0.8666, 0.8436, 0.7758], ["O", 0.7792, 0.1524, 0.1616], ["Ta", 0.7382, 0.34, 0.7956], ["O", 0.918, 0.1093, 0.5943], ["O", 0.2399, 0.5367, 0.4041], ["O", 0.5756, 0.0525, 0.295], ["Ta", 0.8804, 0.561, 0.9704], ["Dy", 0.5134, 0.7426, 0.1157], ["O", 0.8858, 0.334, 0.7315], ["O", 0.9635, 0.9115, 0.1627], ["Ta", 0.2694, 0.2444, 0.1882], ["Ta", 0.5287, 0.4486, 0.1754], ["O", 0.3776, 0.0084, 0.4844], ["Ta", 0.2616, 0.5451, 0.105], ["O", 0.6367, 0.5807, 0.1913], ["O", 0.4318, 0.1237, 0.6914], ["Ta", 0.998, 0.9836, 0.5179], ["O", 0.1022, 0.8438, 0.8823], ["O", 0.4311, 0.8449, 0.2924], ["Ta", 0.8027, 0.5553, 0.279], ["O", 0.956, 0.066, 0.363], ["O", 0.8545, 0.8895, 0.521], ["O", 0.3578, 0.2065, 0.8949], ["O", 0.7227, 0.6804, 0.6131], ["O", 0.5795, 0.064, 0.9209], ["Ta", 0.8883, 0.1361, 0.0181], ["Ta", 0.3241, 0.6081, 0.6316], ["O", 0.6298, 0.8994, 0.7145], ["Ta", 0.1906, 0.1676, 0.9099], ["O", 0.2633, 0.4996, 0.9392], ["Dy", 0.6934, 0.8819, 0.8824], ["O", 0.8318, 0.9871, 0.9859], ["Ta", 0.6501, 0.5358, 0.5596], ["Dy", 0.0487, 0.239, 0.6501], ["O", 0.7809, 0.2426, 0.9349], ["Dy", 0.5443, 0.5608, 0.8759], ["Ta", 0.6484, 0.2042, 0.5323], ["Ta", 0.0966, 0.4328, 0.3719], ["O", 0.4939, 0.2668, 0.4936], ["O", 0.8108, 0.7343, 0.243], ["O", 0.3092, 0.8902, 0.7037], ["O", 0.2723, 0.3107, 0.3579], ["Ta", 0.2053, 0.8407, 0.0194], ["O", 0.5997, 0.8164, 0.4609], ["O", 0.3614, 0.7984, 0.9994], ["Ta", 0.3744, 0.4039, 0.447], ["O", 0.1063, 0.8917, 0.385], ["O", 0.1724, 0.6176, 0.7236], ["O", 0.8497, 0.7407, 0.9972], ["O", 0.7145, 0.5769, 0.4132], ["Dy", 0.2642, 0.7509, 0.3491], ["O", 0.873, 0.5378, 0.1226], ["O", 0.1973, 0.1085, 0.2664], ["O", 0.5553, 0.337, 0.8625], ["O", 0.3975, 0.1485, 0.1476], ["O", 0.6048, 0.7246, 0.9462], ["O", 0.1448, 0.0702, 0.5517], ["O", 0.3395, 0.6447, 0.2035], ["O", 0.7084, 0.3724, 0.5417], ["O", 0.993, 0.143, 0.1538], ["O", 0.1942, 0.121, 0.7525], ["O", 0.6607, 0.2109, 0.7055], ["O", 0.195, 0.8766, 0.1787], ["O", 0.4883, 0.442, 0.3328]]}, "run_times": ["r²SCAN and HSE06 on the channel's crystal in our DFT code (8 atoms): 8 s on 16 vCPUs (Intel Xeon).", "melt, quench and vibrations of the glass with PET-MAD, 6 runs (99 atoms): 904 to 1,791 s each on 4 vCPUs (AMD EPYC, Intel Xeon).", "r²SCAN relaxation of the glass in our DFT code, 6 runs (99 atoms): 197 to 873 s each on 16 vCPUs (Intel Xeon).", "levels of the glass in our DFT code, once with HSE06 and twice with dielectric-dependent PBE0, 6 runs (99 atoms): 336 to 474 s each on 16 vCPUs (Intel Xeon).", "melt and quench of the insulator on the channel with PET-MAD, 10 runs (279 atoms): 509 to 1,966 s each on 16 vCPUs (AMD EPYC, Intel Xeon).", "r²SCAN relaxation of the stack in our DFT code, 10 runs (375 atoms): 226 to 794 s each on 16 vCPUs (Intel Xeon)."]}